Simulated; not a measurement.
{"formula": "C13H8BrI2NO", "space_group": "P-1", "property": "spin–orbit splittings at the band edges", "method": {"name": "r²SCAN with spin–orbit coupling", "program": "dft", "known_error": "In our tests on 11 semiconductors with no atom heavier than tellurium, r²SCAN's split-off energies were typically 5% under the measured ones (in Carrier and Wei, arXiv:cond-mat/0403409), while its gaps are usually too narrow, and its spin splittings have had only one test against measurement (Sakano et al., arXiv:1205.3005)."}, "notes": ["The bands, and so the gap, were made self-consistent with spin–orbit coupling, with no atom moved.", "The crystal has an inversion, which with time reversal keeps every level twofold, so no band's spins are split.", "Coordinates of k are in the reciprocal axes of the conventional cell.", "The remaining notes are on the crystal's structure and ground state.", "In a crystal of molecules, the gap in r²SCAN+rVV10 was typically 35 to 45% narrower than by G₀W₀ in our tests."], "values": {"r²SCAN_gap_without_the_coupling_eV": 2.09, "r²SCAN_gap_with_the_coupling_eV": 2.07, "valence_top_at": "zone-boundary point k = (0, 0.5, −0.5)", "conduction_bottom_at": "Γ", "valence_spin_splitting_meV": 0, "valence_spin_splitting_coefficient_α_eV_Å": 0, "conduction_spin_splitting_meV": 0, "conduction_spin_splitting_coefficient_α_eV_Å": 0}, "structure": {"cell": {"a": 7.764, "b": 8.848, "c": 11.212, "alpha": 90.6, "beta": 101.97, "gamma": 113.77}, "sites": [["C", "2i", 0.0055, 0.0928, 0.167], ["C", "2i", 0.0392, 0.3213, 0.3515], ["C", "2i", 0.0665, 0.8481, 0.6427], ["C", "2i", 0.0817, 0.9619, 0.7364], ["C", "2i", 0.107, 0.2621, 0.1629], ["C", "2i", 0.1251, 0.3779, 0.2544], ["C", "2i", 0.2655, 0.041, 0.531], ["C", "2i", 0.3191, 0.9495, 0.3372], ["C", "2i", 0.3506, 0.0786, 0.4265], ["C", "2i", 0.4089, 0.9918, 0.2387], ["C", "2i", 0.4524, 0.7193, 0.6865], ["C", "2i", 0.466, 0.2437, 0.4136], ["C", "2i", 0.4786, 0.8444, 0.7742], ["H", "2i", -0.0062, 0.003, 0.0961], ["H", "2i", 0.0515, 0.4093, 0.4242], ["H", "2i", 0.1608, 0.0944, 0.7354], ["H", "2i", 0.1604, 0.7943, 0.4254], ["H", "2i", 0.2025, 0.5097, 0.2502], ["H", "2i", 0.3047, 0.1457, 0.5992], ["H", "2i", 0.4115, 0.8151, 0.8514], ["H", "2i", 0.4877, 0.3402, 0.4829], ["O", "2i", 0.2088, 0.7924, 0.3471], ["N", "2i", 0.1503, 0.8909, 0.5421], ["I", "2i", 0.287, 0.4719, 0.7095], ["I", "2i", 0.3705, 0.7991, 0.1123], ["Br", "2i", 0.2218, 0.335, 0.0279]], "relaxed_in": "r²SCAN+rVV10", "starting_structure": "a measured one from the Crystallography Open Database"}, "ground_state": {"method": "r²SCAN+rVV10", "program": "dft", "energy_above_hull_meV_per_atom": 302, "magnetic_order": "none"}, "notes_on_the_results": {"notes": ["Without the coupling, neither edge is a threefold level that lies clear of the other bands, so no split-off energy is given.", "The remaining notes are on the crystal's structure and ground state.", "Its volume ends 6% smaller than in the measured structure from which it began. The calculation leaves out thermal and zero-point expansion."]}, "run_times": {"this_property": ["r²SCAN single point, 2 runs (52 atoms): 10 s (18 k-points) and 40 s (60 k-points) on 16 vCPUs (Intel Xeon).", "r²SCAN single point with band energies, 2 runs (52 atoms, 18 k-points): 29 s (bands at 23 k-points) and 31 s (bands at 65 k-points) on 16 vCPUs (Intel Xeon).", "r²SCAN+SOC single point with band energies (52 atoms, 18 k-points, with a search for the band edges over many further k-points): 42 s on 16 vCPUs (Intel Xeon).", "Together these used 41 vCPU-minutes."]}}